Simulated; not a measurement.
{"property": "core-level binding energies and their shifts (XPS)", "surface": "α-cristobalite SiO₂(101) with 4.9 single silanols per nm²", "species": "What this step leaves on the surface.", "step": "Co-reactant's ligand exchange, on α-cristobalite SiO₂(101) with 4.9 single silanols per nm²: first AlMe₂(OiPr) monomer binds at O–H and loses Me as CH₄; and in this step NH₃ replaces the grafted group's Me with NH₂, releasing CH₄", "equation": "O–AlMe(OiPr)* + NH₃ → O–Al(NH₂)(OiPr)* + CH₄", "notation": "A star marks what is bound to the surface. The atoms before a grafted atom count the surface's hydrogens that its ligands have taken, and it may be bonded to more. Me is methyl and OiPr is isopropoxo.", "molecules": ["AlMe₂(OiPr), isopropoxodimethylaluminium (DMAI)", "NH₃, ammonia", "CH₄, methane"], "structure_from": "r²SCAN+rVV10 in our DFT code relaxed it, after a search with a learned potential. In that functional the step's energy is -0.95 eV, where a negative one is downhill. That doesn't show that the step occurs, and the product may have lower forms.", "series": ["Core levels after a step on several surfaces: first AlMe₂(OiPr) monomer binds at X–H and loses Me as CH₄; and in this step NH₃ replaces the grafted group's Me with NH₂, releasing CH₄, changing the surface", "Core levels after a step on α-cristobalite SiO₂(101) with 4.9 single silanols per nm²: first a precursor of Al binds at O–H and loses Me as CH₄; and in this step NH₃ replaces the grafted group's Me with NH₂, releasing CH₄, changing the rest of the precursor", "Core levels after a step on α-cristobalite SiO₂(101) with 4.9 single silanols per nm²: first AlMe₂(OiPr) monomer binds at O–H and loses Me as CH₄; and in this step NH₃ replaces the grafted group's L with NH₂, releasing HL, changing which ligand L reacts", "Core levels after a step on α-cristobalite SiO₂(101) with 4.9 single silanols per nm²: first AlMe₂(OiPr) monomer binds at O–H and loses Me as CH₄; and in this step HY replaces the grafted group's Me with Y, releasing CH₄, changing the molecule HY"], "slab": "The slab was cut from the bulk crystal, with two sheets of tetrahedra. Its lowest layers are held at the bulk's places, and their cut bonds are capped with H. Its top was annealed with the learned potential PET-MAD-S 1.6, and r²SCAN+rVV10 then chose among several forms. Here its cell has 65 O, 32 Si, 24 H, Al, 3 C and N in all, on 1.63 nm², which makes 0.61 of the added species per nm².", "definition": "A binding energy is the energy that takes one electron out of that atom's core shell, with the other electrons relaxed and the nuclei held, as in the main line of an X-ray photoelectron spectrum (XPS). It counts from the clean face's vacuum level, with the substrate's own lines held where they are on the clean face, as spectra are aligned in practice. A measured spectrum counts from the sample's Fermi level, and so lies several eV lower, so it's the distances between the lines here, the substrate's included, that compare with one. A shift is this line less the other, so that a positive one is a higher binding energy. Its initial-state part is the change in the depth of the shell's Kohn–Sham level without a hole, and its final-state part is the rest, which is negative where the hole is better screened. Satellites, multiplets and vibrations are left out.", "method": "Plane-wave PAW DFT in VASP 6.6.1, in r²SCAN, HSE06 and PBEsol, all on that one structure, with a cutoff of 450 eV, real-space projectors, Gaussian smearing of 0.05 eV, the Γ point, and the Coulomb kernel cut off across the vacuum. The PAW files are O, Si_GW, H, Al_GW, C and N_GW. Each energy is the difference of two self-consistent total energies, with and without the hole (ΔSCF). The hole is spherical and has no spin, and the rest of the core is frozen. The runs have no spin. The electron leaves the slab. Our own classical correction turns the thin slab, with a hole in every cell, into a thick solid with one hole. It treats the hole as a charge in a layered dielectric (after Komsa and Pasquarello, Phys. Rev. Lett. 110, 095505, 2013), whose permittivity is the slab's own answer to a field in r²SCAN. With a hole the bands' fillings are held, with few or no empty bands, so VASP's warnings of too few bands and of their order are expected. The energy is minimised until a step gains under 3 meV, or for at most 16 steps (twice, if those still gain over 30), in PBEsol from the ground state's orbitals, and then in each other functional from the last one's. That aims at the state which grows out of the ground state, though where the hole pulls an empty level down, electrons can drift into it. Charges are Bader's, from critic2, and count the hole's own. They're only a rough guide to a shift, since a hole makes its atom's basin swell, and the border between two atoms of one element moves easily. So a species' gain of Bader electrons overstates what the hole draws from the slab, most of all where its atom is bonded to the surface. A bond here is a distance within about 0.4 Å of the sum of two covalent radii. For H that is 0.3 Å, so a line's fragment may be named without an H that bridges to the surface.", "scale": "The calculation gives only differences, so each functional is made to match one measured line of each element, which no shift depends on: Al 2p3/2 at 72.7 eV from the Fermi level in aluminium (as given by Preobrajenski et al., 2021), with HSE06 made to match r²SCAN on AlCl3 gas instead; O 1s at 539.9 eV in H2O gas (as given by Ozaki et al., 2016); N 1s at 405.52 eV in NH3 gas (as given by Jana and Herbert, 2023); C 1s at 290.84 eV in CH4 gas (as given by Wang and Chong, 2025); Si 2p3/2 at 107.1 eV in SiH4 gas (our estimate from the 107.3 eV that Ozaki et al., 2016 give for Si 2p, which we take for the doublet's centre). ", "known_errors": "Our lab check was on OH, water and small molecules on oxides, half of them on TiO₂. r²SCAN missed 14 measured shifts between two lines of one element in one sample by 0.30 eV on average, or 11% of their mean size (HSE06 by 0.31 eV and PBEsol by 0.29 eV), and by 1.1 at most, and had the right sign in 14 of the 14 of 0.2 eV or more. It missed 4 distances between lines of unlike elements by 0.34 eV on average, or 0.16% (HSE06 by 0.26 eV and PBEsol by 0.53 eV), and by 0.5 at most. That met our own marks. It had no case like this one, with such a species on this sort of substrate, so these values' errors may be larger. The scale of Al is set in a metallic crystal, and carries over to other materials less well. On such scales r²SCAN's binding energies of gases were off from measurements by -0.1 to +0.1 eV for Sn, -1.2 to -0.3 eV for Ti, -1.1 to -0.3 eV for Cr, +0.3 to +0.4 eV for Fe and +0.2 to +0.9 eV for Co (at most 0.3%), and no other element was tested. A distance between such a line and another element's has that error too, and shifts between like compounds should be surer. On the molecules by which we chose the PAW files, r²SCAN's shifts differed on average from those of all-electron PySCF, whose whole core relaxes, by 0.15 eV for Al (6%; 6 molecules; 0.09 eV in the final-state part alone), 0.03 eV for O (2%; 8 molecules; 0.05 eV in the final-state part alone), 0.04 eV for N (1%; 8 molecules; 0.02 eV in the final-state part alone), 0.05 eV for C (1%; 10 molecules; 0.03 eV in the final-state part alone) and 0.18 eV for Si (7%; 6 molecules; 0.11 eV in the final-state part alone). In tests on a few insulators and semiconductors, a line moved by 0.03 eV on average and 0.16 at most with the holes twice as far apart, at the same coverage (21 holes, in PBEsol); by 0.03 eV on average and 0.10 at most with a thicker slab (9 holes, in PBEsol); by 0.01 eV on average and 0.08 at most with a finer k-mesh (15 holes, in PBEsol); by 0.03 eV on average and 0.13 at most with a cutoff of 600 eV and exact projectors (9 holes, in r²SCAN). Between our thin slabs of one compound, the distance of the substrate's own lines from each other varies by up to about 0.4 eV (0.7 in SrTiO₃). No shift of a surface species from a free molecule was checked against measurements, and such a one also has the error of the face's vacuum level. The lines are for this coverage, and include the field of the species in the other cells. In three PBEsol tests outside metals, a quarter of the coverage moved a line by 0.14 to 0.37 eV, or 14 to 27% of the species' change to the vacuum level. A line also depends on its structure: bonds 0.02 Å shorter moved one molecule's Hf 4f by 0.22 eV.", "substrate": {"about": "Its own lines are of a hole on one atom near the clean slab's middle, which is only 4 Å under its outermost atoms, moved by their initial-state shifts to the mean of that element's atoms there.", "binding_energy_eV": {"Si 2p3/2": {"r²SCAN": 108.64, "HSE06": 108.69, "PBEsol": 108.4}, "O 1s": {"r²SCAN": 537.97, "HSE06": 537.95, "PBEsol": 537.94}}, "electronic_permittivity_in_the_slab's_middle_in_r²SCAN": 2.2, "change_of_the_vacuum_level_from_the_clean_face's_in_r²SCAN_eV": -0.41}, "lines": [{"line": "Al 2p3/2", "atom": "Al1", "which_is": "Al in C3H9AlNO, bonded to O and N, and to 2 O of the surface", "atoms_like_it_with_itself": 1, "bond_lengths_ang": {"O": [1.72], "N": [1.83], "surface O": [1.72, 1.94]}, "height_over_the_clean_face's_outermost_heavy_atom_ang": 0.7, "binding_energy_eV": {"r²SCAN": 79.95, "HSE06": 79.93, "PBEsol": 79.78}, "shifts": [{"from": "free AlMe2(OiPr)'s Al bonded to O and 2 C", "eV": {"r²SCAN": 0.51, "HSE06": 0.5, "PBEsol": 0.41}, "initial-state_part_in_r²SCAN_eV": 1.04, "final-state_part_in_r²SCAN_eV": -0.53}], "in_r²SCAN": {"bader_charge_without_and_with_the_hole_e": [2.46, 2.9], "species'_gain_of_bader_electrons_with_the_hole": 0.26, "correction_for_the_hole's_images_already_included_eV": 2.15}}, {"line": "O 1s", "atom": "O2", "which_is": "O in C3H9AlNO, bonded to C and Al", "atoms_like_it_with_itself": 1, "bond_lengths_ang": {"C": [1.42], "Al": [1.72]}, "hydrogen_bonds": ["accepted from O, 1.78 Å from the H"], "height_over_the_clean_face's_outermost_heavy_atom_ang": 1.4, "binding_energy_eV": {"r²SCAN": 536.91, "HSE06": 536.88, "PBEsol": 537.03}, "shifts": [{"from": "the substrate's own line", "eV": {"r²SCAN": -1.06, "HSE06": -1.07, "PBEsol": -0.91}, "initial-state_part_in_r²SCAN_eV": -0.87, "final-state_part_in_r²SCAN_eV": -0.19}, {"from": "free AlMe2(OiPr)'s O bonded to C and Al", "eV": {"r²SCAN": 0.11, "HSE06": 0.13, "PBEsol": 0.11}, "initial-state_part_in_r²SCAN_eV": 0.72, "final-state_part_in_r²SCAN_eV": -0.61}], "in_r²SCAN": {"bader_charge_without_and_with_the_hole_e": [-1.38, -0.78], "species'_gain_of_bader_electrons_with_the_hole": 0.12, "correction_for_the_hole's_images_already_included_eV": 2.22}}, {"line": "N 1s", "atom": "N3", "which_is": "N in C3H9AlNO, bonded to 2 H and Al", "atoms_like_it_with_itself": 1, "bond_lengths_ang": {"H": [1.01, 1.01], "Al": [1.83]}, "hydrogen_bonds": ["accepted from O, 2.01 Å from the H"], "height_over_the_clean_face's_outermost_heavy_atom_ang": 1.5, "binding_energy_eV": {"r²SCAN": 404.01, "HSE06": 404.03, "PBEsol": 404.07}, "shifts": [{"from": "free NH3's N bonded to 3 H", "eV": {"r²SCAN": -1.51, "HSE06": -1.49, "PBEsol": -1.45}, "initial-state_part_in_r²SCAN_eV": 0.28, "final-state_part_in_r²SCAN_eV": -1.79}], "in_r²SCAN": {"bader_charge_without_and_with_the_hole_e": [-1.57, -1.37], "species'_gain_of_bader_electrons_with_the_hole": 0.13, "correction_for_the_hole's_images_already_included_eV": 2.22}}, {"line": "C 1s", "atom": "C4", "which_is": "C in C3H9AlNO, bonded to H, O and 2 C", "atoms_like_it_with_itself": 1, "bond_lengths_ang": {"H": [1.1], "O": [1.42], "C": [1.52, 1.52]}, "height_over_the_clean_face's_outermost_heavy_atom_ang": 2.3, "binding_energy_eV": {"r²SCAN": 291.96, "HSE06": 292.01, "PBEsol": 291.98}, "shifts": [{"from": "free AlMe2(OiPr)'s C bonded to H, O and 2 C", "eV": {"r²SCAN": 0.06, "HSE06": 0.07, "PBEsol": 0.04}, "initial-state_part_in_r²SCAN_eV": 0.6, "final-state_part_in_r²SCAN_eV": -0.54}], "in_r²SCAN": {"bader_charge_without_and_with_the_hole_e": [0.58, -0.54], "species'_gain_of_bader_electrons_with_the_hole": 0.08, "correction_for_the_hole's_images_already_included_eV": 2.29}}, {"line": "C 1s", "atom": "C5", "which_is": "C in C3H9AlNO, bonded to 3 H and C", "atoms_like_it_with_itself": 2, "bond_lengths_ang": {"H": [1.09, 1.09, 1.09], "C": [1.52]}, "height_over_the_clean_face's_outermost_heavy_atom_ang": 1.5, "binding_energy_eV": {"r²SCAN": 290.06, "HSE06": 290.07, "PBEsol": 290.04}, "shifts": [{"from": "free AlMe2(OiPr)'s C bonded to 3 H and C", "eV": {"r²SCAN": -0.24, "HSE06": -0.23, "PBEsol": -0.28}, "initial-state_part_in_r²SCAN_eV": 0.45, "final-state_part_in_r²SCAN_eV": -0.69}], "in_r²SCAN": {"bader_charge_without_and_with_the_hole_e": [0.05, -1.09], "species'_gain_of_bader_electrons_with_the_hole": 0.06, "range_of_the_like_atoms'_initial-state_shifts_from_this_one_eV": [0.0, 0.33], "correction_for_the_hole's_images_already_included_eV": 2.24}}, {"line": "O 1s", "atom": "O6", "which_is": "surface O bonded to H and Si, and to Al of the species", "atoms_like_it_with_itself": 1, "bond_lengths_ang": {"H": [0.98], "Si": [1.69], "species Al": [1.94]}, "hydrogen_bonds": ["donated to O, 2.10 Å from the H"], "height_over_the_clean_face's_outermost_heavy_atom_ang": -0.1, "binding_energy_eV": {"r²SCAN": 539.99, "HSE06": 539.99, "PBEsol": 539.86}, "shifts": [{"from": "the substrate's own line", "eV": {"r²SCAN": 2.02, "HSE06": 2.04, "PBEsol": 1.92}, "initial-state_part_in_r²SCAN_eV": 1.76, "final-state_part_in_r²SCAN_eV": 0.26}], "in_r²SCAN": {"bader_charge_without_and_with_the_hole_e": [-1.54, -0.94], "correction_for_the_hole's_images_already_included_eV": 2.06}}, {"line": "O 1s", "atom": "O7", "which_is": "surface O bonded to Si, and to Al of the species", "atoms_like_it_with_itself": 1, "bond_lengths_ang": {"Si": [1.59], "species Al": [1.72]}, "height_over_the_clean_face's_outermost_heavy_atom_ang": -0.4, "binding_energy_eV": {"r²SCAN": 536.89, "HSE06": 536.85, "PBEsol": 536.92}, "shifts": [{"from": "the substrate's own line", "eV": {"r²SCAN": -1.08, "HSE06": -1.1, "PBEsol": -1.02}, "initial-state_part_in_r²SCAN_eV": -1.02, "final-state_part_in_r²SCAN_eV": -0.06}], "in_r²SCAN": {"bader_charge_without_and_with_the_hole_e": [-1.62, -0.88], "correction_for_the_hole's_images_already_included_eV": 2.03}}], "agreement_of_the_functionals": {"shifts_whose_sign_they_agree_on": 7, "shifts_whose_sign_they_disagree_on": 0, "other_shifts_within_0.1_eV_of_zero_in_one_or_more": 1, "their_mean_span": "0.08 eV, or 9% of the shifts' mean size"}, "clean_face's_top_atoms'_binding_energies_in_r²SCAN_eV": ["O bonded to H and Si, 0.3 Å deep: 538.52", "O bonded to 2 Si, 1.3 Å deep: 538.13", "O bonded to 2 Si, 1.9 Å deep: 538.04", "O bonded to 2 Si, 2.9 Å deep: 537.98"], "structure": {"about": "In Å, with z along the outward normal. The atoms with lines are numbered, and the rest of the species and the slab's nearest atoms follow.", "cell_ang": [[12.857, 0.0, 0.0], [-2.052, 12.692, 0.0], [0.0, 0.0, 23.0]], "atoms": ["Al1 0.00 0.00 0.00", "O2 -0.15 1.60 0.62", "N3 0.29 -1.62 0.80", "C4 0.63 2.38 1.52", "C5 1.53 3.33 0.74", "O6 1.75 0.02 -0.84", "O7 -1.30 -0.15 -1.12", "C 1.42 1.49 2.46", "H 2.04 4.02 1.42", "H 0.95 3.92 0.03", "H 2.29 2.77 0.19", "H -0.08 2.98 2.11", "H 0.76 0.82 3.01", "H 2.15 0.90 1.90", "H 1.97 2.09 3.19", "H 0.90 -1.69 1.61", "H -0.54 -2.15 1.01", "H 2.10 -0.89 -0.83", "Si -1.66 -0.76 -2.54", "Si 2.13 0.86 -2.25", "H -1.28 2.69 -0.24", "H 1.27 -2.81 -0.50", "O 0.80 1.70 -2.53", "O 2.37 -0.30 -3.33", "O -1.18 0.30 -3.69", "O -0.85 -2.15 -2.74", "O 3.40 1.82 -2.06", "O -0.36 5.07 -2.03", "O -3.21 -1.14 -2.77", "O -1.90 3.34 -0.65", "O 2.01 -2.97 -1.14", "Si -0.40 1.72 -3.64", "O 2.15 5.30 -2.70", "Si -1.61 4.04 -2.07", "O 4.52 -1.49 -2.46", "Si 0.67 5.91 -2.94", "Si 3.40 -1.52 -3.62"]}, "run_times": ["the ground state of a slab in VASP, in PBEsol and then r²SCAN and then HSE06, with its answer to a field (126 atoms): 1,324 s on 16 vCPUs (Intel Xeon).", "a core hole of a slab in VASP, in PBEsol and then r²SCAN and then HSE06, 7 runs (126 atoms): 699 to 905 s each on 16 vCPUs (AMD EPYC, Intel Xeon)."]}